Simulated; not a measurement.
{"formula": "Sr3CaRh8", "space_group": "R3m", "property": "electric field gradients and quadrupole couplings", "method": {"name": "r²SCAN", "program": "dft", "known_error": "In our tests on 74 crystals, none a known magnet or with a U, 83 quadrupole couplings lay typically 10% from the measured ones, but small ones can be far off, and in four salts with nearly degenerate d orbitals Fe's Mössbauer splittings were mostly 1.6 to 3 times too large."}, "notes": ["The gradients are for atoms at rest. Vzz is the tensor's principal value of largest size. A coupling is the size of eQVzz/h, for the isotope's tabulated quadrupole moment Q (Stone, IAEA, INDC(NDS)-0833, 2021). A site's number counts its element's sites in the structure's order.", "The gradients are those of the magnetic state, whose order, uneven filling of the orbitals or slight distortion can give a site a gradient or an asymmetry that the structure's symmetry forbids. Where it makes a site's atoms differ, the largest is given. An NQR line leaves out the hyperfine field of that order, which would split it."], "caution": "The crystal's structure or ground state is in some doubt; see the notes after the results.", "structure": {"cell": {"a": 5.409, "c": 26.453}, "sites": [["Sr", "3a", 0, 0, 0], ["Sr", "3a", 0, 0, 0.1255], ["Sr", "3a", 0, 0, 0.5006], ["Ca", "3a", 0, 0, 0.6252], ["Rh", "3a", 0, 0, 0.3126], ["Rh", "3a", 0, 0, 0.8128], ["Rh", "9b", 0.1657, 0.8343, 0.8974], ["Rh", "9b", 0.1679, 0.8321, 0.3948]], "relaxed_in": "r²SCAN", "starting_structure": "a calculated one from the Alexandria database"}, "values": {"sites": {"Sr1": {"Vzz_1e21_V_per_m2": 0.95, "asymmetry": 0.0, "isotope": "87Sr", "quadrupole_coupling_size_MHz": 7.0, "highest_NQR_line_MHz": 1.17}, "Sr2": {"Vzz_1e21_V_per_m2": -0.07, "asymmetry": 0.0, "isotope": "87Sr", "quadrupole_coupling_size_MHz": 0.538, "highest_NQR_line_MHz": 0.09}, "Sr3": {"Vzz_1e21_V_per_m2": -0.87, "asymmetry": 0.0, "isotope": "87Sr", "quadrupole_coupling_size_MHz": 6.44, "highest_NQR_line_MHz": 1.07}, "Ca": {"Vzz_1e21_V_per_m2": -0.03}, "Rh1": {"Vzz_1e21_V_per_m2": -1.85, "asymmetry": 0.0}, "Rh2": {"Vzz_1e21_V_per_m2": null}, "Rh3": {"Vzz_1e21_V_per_m2": null}, "Rh4": {"Vzz_1e21_V_per_m2": -2.08, "asymmetry": 0.07}}}, "ground_state": {"method": "r²SCAN", "program": "dft", "energy_above_hull_meV_per_atom": 10, "magnetic_order": "ferromagnetic", "kind_of_order_is_decided_in_this_method": false}, "notes_on_the_results": {"notes": ["In 10²¹ V/m², Vzz comes out as −1.75 (asymmetry 0.00) at Rh2 and −1.56 (asymmetry 0.13) at Rh3. That isn't given as a value, since it changes much with the k-points.", "At Sr1, Sr2, Sr3, Rh1 and Rh4, a coarser mesh of k-points may change the gradient by up to a quarter, or by 0.04 × 10²¹ V/m² where it is small.", "At Ca the asymmetry comes out as 0.00, with Vzz along c (towards a neighbouring Sr), and 43Ca's coupling and highest NQR line as 0.03 and 0.006 MHz. Only Vzz is given as a value, and it shows only that the gradient is near zero, since in a metal so small a one may be mostly the k-mesh's noise.", "The remaining notes are on the crystal's structure and ground state.", "The magnetic order is undecided, since the lowest states are too close to rank with confidence. DFT often gives a metal weak moments that the real one lacks, so this one's may not be real.", "The ground state leaves out spin–orbit coupling, which is strong on Rh, and can change or remove the moments, and with them the order and any gap."]}, "run_times": {"this_property": ["r²SCAN single point with electric field gradients, 2 runs (12 atoms, spin-polarised): 42 s (500 k-points) and 91 s (864 k-points) on 16 vCPUs (AMD EPYC)."]}}